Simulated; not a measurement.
{"formula": "Cs3Ac3PaS8", "space_group": "R-3m", "property": "refractive index and optical absorption", "method": {"name": "r²SCAN+rVV10 by independent particles, moved to HSE06's gap, without excitons, local fields, phonons or spin–orbit coupling", "program": "dft", "known_error": "We have no test on magnets, and in our tests on 54 other crystals with direct gaps over 1.2 eV, it missed the refractive index measured below the gap by 3% on average."}, "notes": ["Spin–orbit coupling, which is left out, splits a partly filled f shell, and may change the gap and this spectrum markedly.", "The onsets share the error of HSE06's gap. We have no test on such magnets, and in our tests on four magnetic dioxides of actinides HSE06 missed the measured gap by 0.3 eV on average.", "The remaining notes are on the crystal's structure and ground state.", "Few compounds of Pa have been made, so a missing competing phase is likelier than usual.", "A partly filled 5f shell has several states in r²SCAN, and a calculation can end in one that is up to 0.1 eV per atom above the lowest, with another gap and another ranking of the magnetic orders.", "r²SCAN puts the filled 5f levels of protactinium too high and the empty ones too low, so the real gap may be much wider than r²SCAN's.", "With spin–orbit coupling a gap in r²SCAN+rVV10 is usually too narrow, so it needn't be nearer the real one than the gap without.", "r²SCAN+rVV10 can choose the wrong magnetic order, or give one to a crystal that really has none."], "caution": "Some of these results are doubtful; see the notes after them.", "structure": {"cell": {"a": 8.734, "c": 24.405}, "sites": [["Cs", "9d", 0.5, 0, 0.5], ["Ac", "9e", 0.5, 0, 0], ["Pa", "3a", 0, 0, 0], ["S", "6c", 0, 0, 0.2687], ["S", "18h", 0.1547, 0.8453, 0.0607]], "relaxed_in": "r²SCAN+rVV10", "starting_structure": "a calculated one from the Alexandria database"}, "values": {"refractive_index_at_long_wavelengths": 2.0, "electronic_permittivity": 4.0, "refractive_index_at_589_nm": 2.08, "refractive_index_at_589_nm_by_polarisation": {"across c": 2.12, "along c": 2.0}, "birefringence_at_long_wavelengths": 0.094, "birefringence_at_589_nm": 0.121, "abbe_number": null, "onset_of_direct_absorption_at_1_per_μm_eV": 2.61, "onset_above_band_gap_eV": 0.65, "onset_of_direct_absorption_at_10_per_μm_eV": 4.75, "direct_absorption_at_589_nm_per_μm": 0.23, "efficiency_of_an_ideal_solar_cell_0.5_μm_thick_by_direct_absorption_percent": 9.3}, "ground_state": {"method": "r²SCAN+rVV10", "program": "dft", "energy_above_hull_meV_per_atom": 35, "magnetic_order": "ferromagnetic", "kind_of_order_is_decided_in_this_method": false}, "notes_on_the_results": {"notes": ["Every transition is moved up by 1.32 eV, which makes the least direct gap 1.96 eV, as in HSE06. That is also its band gap.", "The transition across r²SCAN+rVV10's least direct gap, at Γ, is weak: its Kane energy 2|p|²/m is 0.02 eV, as a mean over polarisations (0.00 across c and 0.05 along c). The first transition at that point whose mean Kane energy is 1 eV or more lies 2.56 eV higher.", "Direct absorption that is under 1 per μm, but can still matter in a thick piece, begins at the least direct gap of 1.96 eV.", "Some polarisation reaches 1 per μm at 2.58 eV, but from 2.79 to 3.19 eV none does, and only at 4.08 eV do they all. By axis, it is first reached at 2.58 eV across c and 3.98 eV along c. In between, the strongest absorption falls back to 0.23 per μm, at 3.84 eV.", "Up to 9 eV, the mean ε₂, smoothed by 0.1 eV, has peaks of 0.16 at 2.7 eV and 4.1 at 5.5 eV.", "Light of 589 nm lies above the direct gap, so the index there is the real part of a complex one, which we haven't tested and which can change fast with the wavelength. The mean index rises by 0.0438 from 656 to 486 nm, for an Abbe number of 24.7, which doesn't count, since the crystal absorbs at or near those wavelengths.", "Sunlight (AM1.5G) offers 15.5 mA/cm² above the band gap of 1.96 eV, of which a film 500 nm thick on a mirror, with no reflection at its front, absorbs 6.2. With only the radiative loss of a perfect absorber with that gap, a film's efficiency would be 9.3%. That is as uncertain as the absorption near the edge.", "The shift exceeds the gap that it corrects, so the strength of the absorption near the edge is uncertain. Where that absorption is strong, the index is uncertain too, even at long wavelengths. In a magnet one shift for all transitions is crude, and those within an ion's own shell, which colour many such crystals, are missing. With Pa, spin–orbit coupling could lower the edge by anything from almost nothing to about 1.2 eV, and no value from this spectrum is corrected for that. If p, d or f levels of Pa form a band edge, spin–orbit coupling mixes them, which can brighten a weak or forbidden transition, though not one that parity forbids, and can shrink the spread between polarisations. r²SCAN+rVV10 misplaces the f levels of Pa, so the transitions from or to them are unreliable.", "A weaker band lies below the main absorption, and the onset at 1 per μm may be either's.", "The remaining notes are on the crystal's structure and ground state.", "The ground state's moments on protactinium are the spins alone, without the orbital moments that spin–orbit coupling brings. The real moments on protactinium, and their order, may be quite different, or they may vanish.", "The magnetic order is undecided, since the lowest states are too close to rank with confidence. The spins lie 8.7 Å or more apart and hardly couple, so they would be paramagnetic at all but the lowest temperatures."]}, "run_times": {"this_property": ["HSE06 single point, 2 runs (15 atoms, 2×2×2 k-mesh, spin-polarised): 71 s to 2.0 min each on 16 vCPUs.", "PBEsol+U single point, 2 runs (15 atoms, 9 k-points, spin-polarised): 14 to 31 s each on 4 vCPUs (Intel Xeon).", "PBEsol+U search for the lowest filling of the orbitals (15 atoms, 9 k-points, spin-polarised, light settings): 31 s on 4 vCPUs (Intel Xeon).", "r²SCAN+rVV10 single point with independent-particle optics, 2 runs (15 atoms, 128 k-points, spin-polarised): 88 s (1 k-point for the optics, 74 empty bands) and 19 min (140 empty bands, k·p interpolation between the k-points) on 16 vCPUs (Intel Xeon).", "Together these used 6.5 vCPU-hours."]}}